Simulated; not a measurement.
{"property": "migration barrier of a dopant or an impurity", "host": "Ga2O3", "host_structure": "β-phase", "guest": "As", "defect": "interstitial As", "charge": 3, "unpaired_electrons": 0, "choice_of_charge": "A rough first look in r²SCAN tried the charges +5, +3, +1 and −1. This one was taken as the lowest of those over part of the gap. It needn't be the stable one at a given Fermi level.", "definition": "The highest point of the lowest path that was found on which the guest can travel without end in at least one direction, counted from the defect's lowest form (a form is a relaxed local minimum), at a fixed charge and spin. As for diffusion in equilibrium, the path needn't pass through that form, though a guest that starts there has to get out of it first. The guest may take a host atom's site while that atom stays beside it (within 3.3 Å for the lowest form, unless the path has a lower one, and about 4.5 Å on the way, or 0.3 Å more in the larger cell). It leaves out the energy to form the defect, and any trapping at others.", "method": "Plane-wave PAW DFT in our DFT code, on the host's r²SCAN lattice, with the supercell fixed and all atoms free. Forms were relaxed from many starts and joined by climbing-image elastic bands, in r²SCAN at 420 eV, in 90 sites with one mean-value k-point. The search then went on from its low forms and hops in 240 sites with one mean-value k-point. In all it took 218 relaxations and 197 bands in r²SCAN. r²SCAN's barrier is from single points on the deciding structures, at 520 eV with 2×2×2 k-points. HSE06's adds to each of those the change from r²SCAN to HSE06 in the 90-site cell, where both relaxed the forms and the bands. HSE06 had no search of its own. The barrier has no spin polarisation. Single points at 420 eV, with the searches' k-points, then tested the lowest form and the highest saddle against r²SCAN's triplet and, if that lay under 2.5 eV above, against a start with opposite spins. Warnings about magnetism can come from those. A charged cell has a uniform background, and no correction, which would nearly cancel in a barrier. There is no zero-point, thermal, spin–orbit or added dispersion term.", "known_errors": "Against measured barriers of interstitials, r²SCAN missed 13 in covalent semiconductors, mostly silicon, by 0.11 eV on average (at worst 0.75 too low); 5 of H, Li and He in TiO₂, SnO₂ and In₂O₃ by 0.42 eV on average (at worst 1.15 too low); and 10 loosely measured ones, most in nitrides, by 0.43 eV on average (at worst 1.15 too low). HSE06 did about as well. None was of a halogen or in HfO₂, ZrO₂ or Al₂O₃, and a measured barrier can include trapping or be along a harder direction. The search can miss a lower form or path. A second one, with other random starts and twice the effort, moved 3 of 97 barriers by over 0.1 eV. VASP, on the same structures, came within 0.02 eV of 18 r²SCAN barriers of closed-shell defects in hosts with a gap, on average, and 0.11 at worst.", "migration_barrier_eV": {"r2SCAN": 0.72, "HSE06": 0.83}, "r2SCAN_barrier_is_for_travel": "along [0 1 0]", "directions": {"about": "These are r²SCAN's as relaxed, and those by extent count from form A. Directions and planes are in the conventional cell, and stand for their equivalents, which together may span more dimensions than one path does. All but the lowest had a lighter search, and so are upper bounds.", "r2SCAN_barriers_by_extent_of_travel_eV": {"along [0 1 0]": 0.72, "within the (1 0 0) plane": 1.78, "in all three dimensions": 1.9}}, "path": {"about": "Structures and energies here are r²SCAN's as relaxed, before the final single points, and energies count from form A. A letter stands for all of a form's copies by symmetry, and a hop may be taken either way. Up to five of the lowest forms are listed, with those on the path. Other atoms than those named may lie well off their sites.", "forms": {"A": {"r2SCAN_energy_eV": 0.0, "is": "As 0.7 Å from a site of Ga, with a displaced Ga atom 2.4 Å from it. Nearest to the guest are 3 O at 1.76 to 1.78 Å."}, "B": {"r2SCAN_energy_eV": 0.09, "is": "As 0.7 Å from a site of Ga, with a displaced Ga atom 2.4 Å from it. Nearest to the guest are 3 O at 1.78 to 1.79 Å."}, "C": {"r2SCAN_energy_eV": 0.11, "is": "As 0.9 Å from a site of Ga, with a displaced Ga atom 2.3 Å from it. Nearest to the guest are 3 O at 1.74 to 1.75 Å."}, "D": {"r2SCAN_energy_eV": 0.16, "is": "As 0.6 Å from a site of Ga, with a displaced Ga atom 2.5 Å from it. Nearest to the guest are 3 O at 1.77 to 1.81 Å."}, "E": {"r2SCAN_energy_eV": 0.16, "is": "As between the sites. Nearest to the guest are 3 O at 1.77 to 1.81 Å."}, "F": {"r2SCAN_energy_eV": 0.33, "is": "As between the sites. Nearest to the guest are 3 O at 1.71 to 1.85 Å."}, "G": {"r2SCAN_energy_eV": 0.43, "is": "As between the sites. Nearest to the guest are 3 O at 1.71 to 1.88 Å."}}, "hops": [{"hop": 1, "between": ["F", "G"], "largest_moves": "As by 0.7 Å and O by 0.6 Å", "r2SCAN_energies_along_it_eV": [0.33, 0.51, 0.72, 0.5, 0.43], "is_the_highest": true}, {"hop": 2, "between": ["G", "G"], "largest_moves": "As by 0.9 Å", "r2SCAN_energies_along_it_eV": [0.43, 0.47, 0.51, 0.47, 0.43]}, {"hop": 3, "between": ["F", "F"], "largest_moves": "Ga by 1.1 Å, Ga by 1.1 Å and As by 1.0 Å", "r2SCAN_energies_along_it_eV": [0.33, 0.7, 0.66, 0.7, 0.48, 0.33]}], "a_sequence_of_hops_that_repeats": [1, 2, 1, 3], "at_the_highest_saddle": "Nearest to the guest are 2 O at 1.70 to 1.81 Å.", "r2SCAN_top_of_the_lowest_path_found_that_passes_through_A_as_relaxed_eV": 1.78}, "r2SCAN_as_relaxed_by_sites_in_the_supercell_eV": {"90": 0.77, "240": 0.72, "90, for the larger cell's form and saddle": 0.77}, "structures": {"about": "The cells are the host's r²SCAN ones. The atoms are those within 4.5 Å of the guest, in Å from it, as r²SCAN relaxed them. The saddle needn't lie beside the lowest form.", "space_group": "C2/m (12)", "conventional_cell_ang": [[12.255, 0.0, 0.0], [0.0, 3.039, 0.0], [-1.386, 0.0, 5.64]], "supercell_ang": [[13.641, 0.0, -5.64], [-2.772, 9.117, 11.281], [-2.772, -9.117, 11.281]], "lowest_form": ["As 0.00 0.00 0.00", "O -1.62 0.00 -0.69", "O 0.19 -1.44 1.02", "O 0.19 1.44 1.02", "Ga 1.77 0.00 -1.56", "O 1.02 1.68 -1.88", "O 1.02 -1.69 -1.88", "O 2.72 0.00 0.11", "O -1.99 0.00 1.97", "Ga -1.13 1.56 2.40", "Ga -1.13 -1.56 2.40", "Ga -2.52 1.62 -1.12", "Ga -2.52 -1.62 -1.12", "Ga 0.56 3.11 -0.57", "Ga 0.56 -3.12 -0.57", "Ga 2.43 -1.54 1.62", "Ga 2.43 1.54 1.62", "O 1.99 0.00 2.68", "O -1.34 3.01 -0.83", "O -1.34 -3.01 -0.83", "O -0.59 0.00 -3.64", "O 2.39 2.93 0.17", "O 2.39 -2.93 0.17", "Ga 0.34 1.58 -3.61", "Ga 0.34 -1.59 -3.61", "O -3.74 1.54 0.24", "O -3.74 -1.54 0.24", "O -1.99 3.07 1.94", "O -1.99 -3.07 1.94", "Ga -3.91 0.00 1.63", "O 3.31 0.00 -2.67", "O -2.83 1.52 -2.89", "O -2.83 -1.53 -2.89", "O -0.45 1.52 4.06", "O -0.45 -1.52 4.06", "Ga 4.31 0.00 -1.00"], "highest_saddle": ["As 0.00 0.00 0.00", "O 0.57 0.67 -1.45", "O -1.64 -0.77 -0.15", "O 0.01 0.74 2.16", "O -1.48 1.93 0.09", "O 0.81 -2.25 -1.16", "O 2.40 -0.84 0.95", "Ga 1.35 -2.33 0.62", "Ga 1.90 0.68 1.90", "Ga -2.29 0.80 1.45", "O -0.08 -2.26 1.88", "Ga 1.22 -0.89 -2.56", "Ga -2.22 -0.86 -1.99", "O 2.31 2.14 0.87", "O -0.76 -0.87 -3.12", "Ga -1.98 -2.41 1.27", "O -2.16 -0.77 2.57", "Ga -2.06 2.17 -1.71", "Ga -0.27 -0.79 3.42", "Ga 1.15 2.28 -2.46", "O 3.04 -0.83 -1.97", "O -3.12 0.70 -2.03", "O -0.76 2.22 -3.06", "Ga 1.26 3.64 0.59", "O 0.77 3.69 -1.18", "O 1.32 0.68 -3.80", "O 1.76 -0.69 3.62", "Ga -0.26 2.22 3.44", "O -2.18 2.24 2.68", "O -0.07 3.66 1.92", "O -4.00 0.69 0.83", "O -1.61 -3.85 0.07", "O 3.01 2.19 -1.98", "Ga -1.94 3.76 1.28", "O -3.13 -2.41 -2.01", "Ga 4.04 0.70 -1.69"]}, "warnings_in_any_run_including_those_set_aside": {"cutoff_below_recommended": "The cutoff of 420 eV is below the recommended 500 eV.", "neb_end_point": "The last end point is at least 0.069 eV higher than another geometry on the same side of the energy maximum, so the barrier from this end point is underestimated."}, "run_times": ["a first look at one charge, with several r²SCAN relaxations side by side, in our DFT code (91 atoms): 241 s on 16 vCPUs (AMD EPYC).", "a stretch of the search, which is many r²SCAN relaxations and elastic bands, in our DFT code, 6 runs (91 to 241 atoms): 1,454 to 6,991 s each on 16 vCPUs (AMD EPYC).", "r²SCAN single point, in our DFT code, 2 runs (91 atoms): 18 to 20 s each on 16 vCPUs (AMD EPYC).", "r²SCAN single point, at the higher cutoff and on the finer mesh, in our DFT code, 6 runs (241 atoms): 254 to 294 s each on 16 vCPUs (AMD EPYC).", "relaxations in r²SCAN and then in HSE06, in our DFT code, 3 runs (91 atoms): 94 to 105 s each on 16 vCPUs (AMD EPYC).", "elastic bands in r²SCAN and then in HSE06, with their ends' relaxations, in our DFT code, 3 runs (91 atoms): 346 to 523 s each on 16 vCPUs (AMD EPYC).", "HSE06 single point, in our DFT code (91 atoms): 57 s on 16 vCPUs (AMD EPYC).", "r²SCAN single points that test a closed shell against spin-polarised states, in our DFT code, 3 runs (91 to 241 atoms): 48 to 323 s each on 16 vCPUs (AMD EPYC)."]}